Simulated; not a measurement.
{"formula": "K2CrO4", "space_group": "Pnma", "property": "relaxed structure and ground state", "method": {"name": "r²SCAN+rVV10", "program": "dft", "in_general": "The crystal is relaxed with density functional theory in a plane-wave PAW code, using r²SCAN+rVV10, with spin. That is r²SCAN, a meta-GGA functional, with the nonlocal rVV10 term for dispersion forces. DFT starts from a learned potential's guess (PET-MAD or PET-OMat) where that lies near the starting structure, and from the starting structure too where the guess goes far. A few collinear magnetic orders are tried wherever a moment survives, and the relaxation keeps the starting symmetry unless such an order lowers it. All this is at 0 K, for perfectly ordered crystals, without zero-point energy, spin–orbit coupling or a Hubbard U."}, "structure": {"cell": {"a": 7.587, "b": 5.771, "c": 10.234}, "sites": [["K", "4c", 0.0179, 0.25, 0.1963], ["K", "4c", 0.337, 0.25, 0.9104], ["Cr", "4c", 0.2688, 0.25, 0.5768], ["O", "4c", 0.2045, 0.25, 0.4234], ["O", "4c", 0.4842, 0.25, 0.5861], ["O", "8d", 0.1893, 0.0184, 0.6485]], "relaxed_in": "r²SCAN+rVV10", "starting_structure": "a measured one from the Crystallography Open Database", "before_relaxation": {"space_group": "Pnma", "cell": {"a": 7.663, "b": 5.922, "c": 10.388}, "sites": [["K", "4c", 0.0111, 0.25, 0.1998], ["K", "4c", 0.3346, 0.25, 0.9145], ["Cr", "4c", 0.271, 0.25, 0.5794], ["O", "4c", 0.1976, 0.25, 0.43], ["O", "4c", 0.4845, 0.25, 0.58], ["O", "8d", 0.1978, 0.0233, 0.6529]]}}, "values": {"volume_Å3_per_atom": 16.0, "density_g_per_cm3": 2.88, "formation_energy_eV_per_atom": -2.182, "cohesive_energy_eV_per_atom": 4.61, "band_gap_eV": 3.32, "least_direct_gap_eV": 3.32, "magnetic_order": "none"}, "measured": ["Measured at an unlisted temperature: a = 7.663 Å, b = 5.922 Å and c = 10.388 Å (McGinnety, Acta Crystallographica B, 1972; COD 9007570). The relaxed volume is 5.0% smaller. In the measured cell, the relaxed fractional coordinates put every atom within 0.09 Å of its measured place."], "notes_on_the_results": {"notes": ["Relaxed K₂CrO₄: space group Pnma, 28 atoms in the primitive cell, 16.00 Å³ per atom, 2.88 g/cm³", "Neighbours: K1 has 9 O at 2.67 to 3.10 Å. K2 has 10 O at 2.68 to 3.27 Å and 1 Cr at 3.28 Å [1 more O at 3.50 Å]. Cr has 4 O at 1.64 Å [CrO₄ tetrahedron]. O1 has 1 Cr at 1.64 Å and 5 K (4 at 2.67 to 2.91 and 1 at 3.27 Å). O2 has 1 Cr at 1.64 Å and 4 K (1 at 2.68, 1 at 2.90 and 2 at 3.10 Å). O3 has 1 Cr at 1.64 Å and 5 K at 2.72 to 3.20 Å. The shortest K–K distance is 3.79 Å.", "Formation energy: −2.182 eV per atom, from bcc K (space group Im-3m), antiferromagnetic bcc Cr (space group Im-3m) and O₂ molecules.", "Cohesive energy: 4.61 eV per atom, from free atoms. The elements' own are K 0.92, Cr 3.75, O 2.85.", "Magnetism: no moments survive from a start with parallel spins.", "Band gap (r²SCAN+rVV10): 3.32 eV, direct, at Γ."]}, "run_times": {"this_calculation": ["The learned potential PET-OMat, first guess at the structure, which DFT may not use (28 atoms): 11 s on 4 vCPUs (AMD EPYC).", "r²SCAN+rVV10 single point, 2 runs (28 atoms): 48 s (90 k-points) and 68 s (24 k-points, spin-polarised) on 4 vCPUs.", "r²SCAN+rVV10 relaxation (28 atoms, 24 k-points, 10 steps): 89 s on 16 vCPUs (AMD EPYC).", "r²SCAN+rVV10 single point with band energies (28 atoms, 24 k-points, bands at 57 k-points): 4 s on one H100 GPU.", "r²SCAN+rVV10 single point with band energies (28 atoms, 24 k-points, bands at 15 k-points): 31 s on 4 vCPUs (Intel Xeon 6975P-C).", "Together these used 34 vCPU-minutes and 4 s of an H100."]}}